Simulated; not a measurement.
{"formula": "Cu3POSe3", "space_group": "Cm", "property": "lattice thermal conductivity", "of": {"temperature_K": 600}, "method": {"name": "the phonons' Boltzmann equation with three-phonon, four-phonon and isotope scattering, and wave-like tunnelling between branches, on forces from r²SCAN", "program": "The DFT code, phono3py 4.13 and FourPhonon 1.3, with our own scripts for the force constants", "known_error": "In our tests near 300 K, some in PBEsol, crystals that were too anharmonic for this method or had imaginary modes came out at 0.3 to 4 times the measured value."}, "notes": ["The crystal is taken as perfectly ordered, and any mixing of its elements on one kind of site, as in a solid solution, would usually lower the conductivity, and greatly if their masses differ widely.", "An element's sites are numbered in the order in which the structure lists them.", "Wavevectors q are in the reciprocal axes of the conventional cell.", "The remaining notes are on the crystal's structure and ground state.", "r²SCAN binds monovalent Cu in oxides too weakly against divalent Cu and the metal, by about 0.1 eV for each Cu atom in our test against measurement. So it makes Cu₂O unstable against CuO and Cu, though the real one is stable.", "r²SCAN puts Cu's and Ag's filled d levels too high, so such a compound's gap is typically 0.6 to 1.1 eV too narrow, and can close."], "caution": "Some of these results are doubtful; see the notes after them.", "values": {"conductivity_W_per_m_K": null}, "structure": {"cell": {"a": 8.215, "b": 7.454, "c": 6.353, "beta": 129.07}, "sites": [["Cu", "2a", 0, 0, 0], ["Cu", "4b", 0.1694, 0.282, 0.5932], ["P", "2a", 0.6441, 0, 0.1264], ["O", "2a", 0.5835, 0, 0.31], ["Se", "2a", 0.9981, 0, 0.364], ["Se", "4b", 0.0346, 0.264, 0.8372]], "relaxed_in": "r²SCAN", "starting_structure": "a calculated one from the Open Quantum Materials Database"}, "ground_state": {"method": "r²SCAN", "program": "dft", "energy_above_hull_meV_per_atom": 122, "magnetic_order": "none"}, "notes_on_the_results": {"notes": ["The conductivity isn't settled, since at 600 K the calculated widths of its phonons are on average 32.6% of their frequencies, counting none as over 100%, and we trust this perturbation theory only up to 8%. Without four-phonon scattering, whose calculated rates are unsure once they are so high, the mean width would be 13.3%. The fitted force constants give no imaginary phonon.", "The solution itself came to 0.42 W/(m K), as a mean over directions. That and the figures below may be far off, and count as no values. In our tests, crystals that were too anharmonic mostly came out at 0.4 to 0.9 times their measured conductivities, but CuI at 4 times. The force constants were fitted to the forces in 178 randomly displaced supercells, with Born charges found by perturbation theory with r²SCAN.", "By direction, the solution came to 0.41 W/(m K) along a, 0.44 along b and 0.46 along c, and its principal values are 0.35, 0.44 and 0.46. The lowest lies 8° from the normal to b and c.", "The heat capacity is 2.12 MJ/(m³ K). In displacements as large as classical thermal motion's, the cubic forces are 30% of the harmonic ones. The strongest bonds set that figure, which says little of a loosely held atom. Over all the modes, most of which carry little heat, the phonons' widths are on average 32.6% of their frequencies, and would be 13.3% without four-phonon scattering. Four-phonon collisions make 50% of the scattering of those that carry the heat.", "Half of the heat is carried by phonons below 29 cm⁻¹, and nine tenths below 402, in a spectrum that reaches 1017 and whose widest gap runs from 431 to 998. Half is carried by free paths of over 3.0 nm, in modes that hold 0.39% of the heat capacity. Half is carried by phonons that are faster than 2.0 km/s, and half by those that live longer than 1.2 ps. These medians follow whichever modes still carry the heat, so more scattering can raise them.", "By frequency, in steps of 50 cm⁻¹ from zero, the shares of the heat are 69, 7, 6, 3, 2, 1, 0, 2 and 10%. By branch, counted from the lowest at each wavevector, the first 6 carry 28, 29, 11, 2, 1 and 2%, and the other 18 together 27%.", "These are the 8 modes with the largest shares of the heat on this mesh of 1,386 wavevectors, each with its number of equivalent wavevectors, its frequency, speed and lifetime, and their joint share: branch 1 at q = (1/7, 0, −1/11), ×2, 11 cm⁻¹, 2.3 km/s, 15 ps, 4.5%; branch 2 at q = (1/7, 0, −1/11), ×2, 13 cm⁻¹, 2.3 km/s, 12 ps, 3.5%; branch 1 at q = (1/7, 1/9, 0), ×4, 18 cm⁻¹, 2.3 km/s, 6.2 ps, 3.1%; branch 2 at q = (0, 1/9, 1/11), ×4, 17 cm⁻¹, 2.3 km/s, 5.6 ps, 2.8%; branch 2 at q = (0, 0, 1/11), ×2, 16 cm⁻¹, 2.5 km/s, 6.9 ps, 2.7%; branch 2 at q = (0, 1/9, 0), ×2, 13 cm⁻¹, 2.7 km/s, 6.6 ps, 2.2%; branch 1 at q = (1/7, 1/9, −1/11), ×4, 15 cm⁻¹, 2.1 km/s, 4.7 ps, 2.0%; branch 3 at q = (0, 0, 1/11), ×2, 24 cm⁻¹, 3.9 km/s, 2.1 ps, 1.9%. The modes nearest Γ also stand for the longer waves that the mesh misses, so their shares, and those of the lowest frequencies, depend on the mesh. The four-phonon rates are sampled at random, so the lifetime and share of a mode that is scattered mostly that way can be far off.", "It would be 53% higher without four-phonon scattering, the same with one isotope of each element, and the same by relaxation times, which treat every collision as resisting the flow. Tunnelling between modes gives 69% of it, or 0.29 W/(m K), which is left out of the shares of the heat above. Our own correction for the longest sound waves, which phono3py's mesh samples poorly, gives 5% of the conductivity. In grains of 100 nm, whose walls scatter every phonon, it is 0.41 W/(m K), or 98% as much. That includes 0.29 W/(m K) of tunnelling, which was calculated again with the walls' scattering added to the modes' widths. Of the heat in those grains, tunnelling aside, half is carried below 31 cm⁻¹ and nine tenths below 404, and the lowest three branches carry 67%. With tunnelling, the conductivity within such a grain is 0.40 W/(m K) along a, 0.43 along b and 0.45 along c. Tunnelling isn't calculated again for the mean values without four-phonon scattering and with one isotope of each element, but is held at 0.29 W/(m K).", "By the fitted force constants, the lowest optical mode at Γ is 40 cm⁻¹, with 55% of its kinetic energy on Cu (41% on Cu2 and 14% on Cu1) and 45% on Se (40% on Se2); and the lowest mode of the waves that double the cell, at q = (1/2, 1/2, 1/2), is 34 cm⁻¹, with 48% of its kinetic energy on Cu (45% on Cu2) and 44% on Se (28% on Se2 and 16% on Se1). Under 40 cm⁻¹ the fit can be off by tens of cm⁻¹, and can hide a weak instability. A mode can be low because its atoms are heavy, so these shares needn't show which atom is held most loosely.", "At 600 K its phonons are strongly damped. Heat then also shifts their frequencies, which is left out, and can change the value by a third or more. The widths and the four-phonon share may be too high, and the conductivity too low, since the crystal has stiff bonds, with phonons up to 1017 cm⁻¹, and where such bonds swing, as in a molecular ion, this method can overstate four-phonon scattering.", "A separate calculation of its harmonic spectrum, by frozen waves, found no imaginary mode at its own wavevectors."]}, "run_times": {"this_property": ["Drawing of randomly displaced supercells: 1 s on 4 vCPUs (AMD EPYC).", "r²SCAN single point, 38 runs: from 9 s (40 atoms, 12 k-points) to 31 s (40 atoms, 24 k-points) on 16 vCPUs, summing to 10 min.", "r²SCAN single point, 144 runs: from 14 s (24 atoms, 12 k-points) to 51 s (40 atoms, 9 k-points) on 4 vCPUs (AMD EPYC), summing to 78 min.", "r²SCAN DFPT permittivity and Born charges with their ground state (8 atoms, 252 k-points, further k-points of its own for the field's response): 2.2 min on 16 vCPUs (AMD EPYC).", "phono3py and FourPhonon, phonon Boltzmann transport with three-phonon scattering and randomly sampled four-phonon processes, after a fit of force constants to given forces (8 atoms, 1,386 three-phonon q-points): 6.3 min on 16 vCPUs (Intel Xeon).", "Together these used 10 vCPU-hours."]}}